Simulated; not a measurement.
{"formula": "SrLaAuTe2S", "space_group": "Cmcm", "property": "Mössbauer parameters", "of": {"nucleus": "197Au"}, "method": {"name": "r²SCAN+rVV10", "program": "dft", "known_error": "Those of linear gold(I) were 11 to 38% too small, and those of square-planar gold(III) up to 1.9 mm/s off, most of all where the measured one is near zero."}, "notes": ["Spin–orbit coupling is left out, which can move the gradients at and beside Au and Te. In our tests it moved some heavy elements' by next to nothing, and Bi's in Bi₂Se₃ by over half.", "The remaining notes are on the crystal's structure and ground state.", "Without spin–orbit coupling, a narrow gap in r²SCAN+rVV10 of a compound of Sb, Te, Hg or Tl can be too wide as well as too narrow.", "With spin–orbit coupling a gap in r²SCAN+rVV10 is usually too narrow, so it needn't be nearer the real one than the gap without."], "structure": {"cell": {"a": 4.384, "b": 14.563, "c": 10.844}, "sites": [["Sr", "4c", 0, 0.2769, 0.25], ["La", "4a", 0, 0, 0], ["Au", "4c", 0, 0.5228, 0.25], ["Te", "8f", 0, 0.346, 0.5662], ["S", "4c", 0, 0.923, 0.25]], "relaxed_in": "r²SCAN+rVV10", "starting_structure": "a calculated one from the Open Quantum Materials Database"}, "values": {"sites": {"Au": {"isomer_shift_mm_per_s": null, "quadrupole_splitting_mm_per_s": -0.84, "Vzz_1e21_V_per_m2": -7.8, "asymmetry": 0.34, "Vzz_axis": "along c"}}}, "ground_state": {"method": "r²SCAN+rVV10", "program": "dft", "energy_above_hull_meV_per_atom": 98, "magnetic_order": "none"}, "notes_on_the_results": {"notes": ["The parameters are for atoms at rest. Velocities are for the γ ray of 77.3 keV. The splitting has the sign of eQVzz, for the ground level's tabulated quadrupole moment Q of +547 mb (Stone, IAEA, INDC(NDS)-0833, 2021).", "At Au the isomer shift comes out as −0.81 mm/s.", "By Löwdin's projections in the DFT code, Au's d orbitals hold 9.73 electrons, and dxy + dx²−y² − (dxz + dyz)/2 − dz² is +0.03, with z along the axis of Vzz. These counts move charge from anions to cations, so they compare only between sites with like neighbours, and to about 0.03 electron. A positive imbalance makes Vzz more positive, but uneven p orbitals, which aren't counted, often outweigh it.", "The isomer shift is against a source in Pt, from the density at the nucleus by a straight line that is fitted to the measured shifts of 12 sites. It misses those by nearly a fifth of their range, so the shift isn't given as a value."]}, "run_times": {"this_property": ["r²SCAN+rVV10 single point with electric field gradients (12 atoms, 120 k-points): 52 s on 4 vCPUs (Intel Xeon).", "r²SCAN+rVV10 single point (12 atoms, 120 k-points): 35 s on 4 vCPUs (AMD EPYC).", "Together these used 5.8 vCPU-minutes."]}}